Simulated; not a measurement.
{"formula": "Cd3SiO5", "space_group": "P4/nmm", "property": "point defect", "of": {"defect": "C on O's site", "site": ["O", "2c", 0.25, 0.25, 0.8938]}, "method": {"name": "r²SCAN supercell at one k-point, searched from several starting structures in PBEsol, corrected for its size, and set against HSE06's band edges", "program": "VASP 6.6.1, with our DFT code for the band edges and the permittivity, and pydefect 0.10.1 for the correction", "known_error": "Twenty-four acceptors' levels were 0.26 eV from measured ones on average, and mostly too deep; formation energies were 0.5 eV off for Schottky and Frenkel pairs, nearly all in halides, and a like calculation of neutral oxygen vacancies was 0.8 eV off."}, "notes": ["The remaining notes are on the crystal's structure and ground state.", "The gap of an oxide of Zn, Cd, In or tetravalent Sn in r²SCAN is often half the real one."], "caution": "Some of these results are doubtful; see the notes after them.", "structure": {"origin_choice": 2, "cell": {"a": 6.827, "c": 4.997}, "sites": [["Cd", "2c", 0.25, 0.25, 0.4647], ["Cd", "4d", 0, 0, 0], ["Si", "2b", 0.75, 0.25, 0.5], ["O", "2c", 0.25, 0.25, 0.8938], ["O", "8i", 0.25, 0.5607, 0.3008]], "relaxed_in": "r²SCAN", "starting_structure": "a calculated one from the Materials Project"}, "values": {"stable_charges": null, "transition_levels": null, "formation_energy_with_fermi_level_at_valence_band_top_eV": null, "formation_energy_with_fermi_level_in_mid_gap_eV": null}, "ground_state": {"method": "r²SCAN", "program": "our DFT code", "energy_above_hull_meV_per_atom": 1, "magnetic_order": "none"}, "notes_on_the_results": {"notes": ["Charges from +4 to −2 were calculated, in a supercell of 72 atoms whose images lie 10.0 Å apart. There, at one mean-value k-point, away from Γ, VASP relaxed 28 defect structures with PBEsol, and then, with r²SCAN, the best at each charge that the defect held. A relaxation stops, often at its first step in the second functional, once it is predicted to gain under 4 meV more in the first or 8 meV in the second, and that gain is counted. One that runs out of steps may have up to 50 meV left. The size correction (after Kumagai and Oba) uses a static permittivity of 9.4 to 19.2 by axis. Of two sites it is on the one that is lowest at a charge of −2, by 0.22 eV in PBEsol. Its other charges were started only there, and on another site its levels may differ.", "The band edges are HSE06's, by our DFT code, 2.5 eV apart. Aligned by the mean electrostatic potential, HSE06's valence-band top lies 0.70 eV below r²SCAN's, and its conduction-band bottom 0.27 eV above r²SCAN's, whose gap is 1.54 eV with the supercell's settings. Unless it is said below, a deep level stays put while those edges move, so its depth changes by that edge's shift.", "The defect's levels aren't settled, since at a charge of +4 the whole cell rearranged. Started from the same rearrangement, the perfect supercell gains nothing that matters in PBEsol, so the rearrangement is the defect's own, and reaches too far for this cell.", "The study goes on without counting those runs of the defect, so none of the numbers below is settled. As the Fermi level rises through the gap, the defect's charge goes from +4 to +3, then +1, then 0, then −1. (+4/+3) lies 0.72 eV above the valence-band top and 1.80 eV below the conduction-band bottom. (+3/+1) lies 1.35 eV above the valence-band top and 1.16 eV below the conduction-band bottom. It takes more than one electron at once (negative U), and there the charge +2 lies 0.11 eV higher. (+1/0) lies 2.03 eV above the valence-band top and 0.49 eV below the conduction-band bottom. (0/−1) lies 2.33 eV above the valence-band top and 0.19 eV below the conduction-band bottom.", "At a charge of −1, with one unpaired electron and 57% of the atoms' spin on one C, it has 5 Cd at 2.20 to 2.36 Å, where O had 5 Cd at 2.14 to 2.47 Å. At a charge of 0, with two unpaired electrons and 61% of the atoms' spin on one C, it has 5 Cd at 2.23 to 2.59 Å, where O had 5 Cd at 2.14 to 2.47 Å. At a charge of +1, with three unpaired electrons and 66% of the atoms' spin on one C, it has 5 Cd at 2.26 to 2.70 Å, where O had 5 Cd at 2.14 to 2.47 Å. At a charge of +3, with one unpaired electron and 60% of the atoms' spin on one C and one O, it has 1 O at 1.24 Å and 2 Cd at 2.22 to 2.28 Å, where O had 5 Cd at 2.14 to 2.47 Å (of which 3 Cd are now 3.95 to 4.14 Å away), and lies 2.0 Å off the site. At a charge of +4, it has 1 O at 1.18 Å and 2 Cd at 2.35 Å, where O had 5 Cd at 2.14 to 2.47 Å (of which 3 Cd are now 3.77 to 4.09 Å away), and lies 1.9 Å off the site.", "Formation energy, not settled: 3.86 eV with the Fermi level in mid-gap (−0.64 eV at the valence-band top and 4.62 eV at the conduction-band bottom), under the conditions of growth that favour the defect most, with chemical potentials, counted from the elements at 0 K, of 0.00 eV for C and −2.51 eV for O, in equilibrium with elemental C, elemental Cd and solid CdO from the Materials Project. Where the energy is below zero, the defect would form until it had moved the Fermi level.", "At a charge of +2 the defect can capture a hole from the valence-band top, which frees 1.46 eV. Its luminescence isn't settled, since its levels aren't, so these numbers are only for information. The atoms then move, by 4.4 amu^½ Å in mass-weighted distance, and give 0.84 eV to phonons, so the emission peaks at 0.62 eV. Of that relaxation, 0.29 eV is the correction for the cell's size, mostly for the ions' polarisation beyond it. The motion and its forces are only those within the cell. By the forces that set off that motion, the phonons' mean energy is 73 meV, and so the Huang–Rhys factor is 12. That makes the band 0.58 eV wide at half its height in the cold, and 0.62 eV at 300 K. The two states' parabolas cross 0.11 eV up, which is the classical barrier to capture without light. Any error in HSE06's gap passes into these energies. This capture is at the level (+3/+2), 1.46 eV above the valence-band top and 1.05 eV below the conduction-band bottom. That isn't among the levels above, since the state at a charge of +2 misses being stable by 0.11 eV where it comes nearest. In that state, it has 1 O at 1.29 Å and 2 Cd at 2.15 to 2.18 Å, where O had 5 Cd at 2.14 to 2.47 Å (of which 3 Cd are now 3.86 to 4.17 Å away), and lies 2.1 Å off the site.", "At a charge of +4 at least one starting structure didn't settle, or rearranged the whole cell, and is left out.", "These further numbers aren't settled. Another state at a charge of +4 isn't counted, since the whole cell rearranged. If it is counted, then by r²SCAN's own states, at +4, +3, +2, +1, 0, −1 and −2, (+4/0) lies 0.33 eV below the conduction-band bottom. The formation energy in mid-gap is then 1.09 eV, under the conditions of growth that favour the defect most.", "No charge more positive than +4 was calculated, though it may reach one, so a level may be missing, and the formation energy too high. Each charge's spin was chosen at a k-point that splits degenerate levels, and in PBEsol unless another came close there, so a higher one may be the true one. At a charge of +3 it has moved so far that it is really an interstitial beside a vacancy. Only the nearest neighbours are listed, so longer bonds may be left out."]}, "run_times": {"this_property": ["Our DFT code, r²SCAN single point (18 atoms, 48 k-points): 8 s on 4 vCPUs (Intel Xeon 6975P-C).", "Our DFT code, HSE06 single point with band energies (18 atoms, 54 k-points, bands at 1 k-point): 34 s on 16 vCPUs (AMD EPYC).", "Our DFT code, r²SCAN single point with band energies (18 atoms, 108 k-points, bands at 4 k-points): 18 s on 4 vCPUs (AMD EPYC).", "Our DFT code, r²SCAN DFPT Γ-point phonons, permittivity and Born charges with their ground state (18 atoms, 72 k-points, further k-points of its own for the field's response): 83 s on 16 vCPUs (AMD EPYC).", "pydefect, finite-size charge corrections, 34 runs: 2 to 3 s each on 4 vCPUs, summing to 78 s.", "Its runs, timed or not, include those on the perfect crystal, and any on an element, but not those behind its hull of competing phases."]}}